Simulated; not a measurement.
{"formula": "CsAgBiCl6", "space_group": "C2", "property": "altermagnetism and spin splitting", "method": {"name": "r²SCAN+rVV10", "program": "dft", "known_error": "Its classing of a given order agreed with a second analysis for all 137 antiferromagnets in our tests, so it is as sure as the calculated order and structure."}, "notes": ["These values belong to the calculated collinear order, which may well not be the real one, and another order would have others.", "In the calculated order, spins are opposed in all of the Ag–Ag pairs at 6.82 Å and in none at 7.12 Å. The real crystal's pattern can be another.", "The values leave out spin–orbit coupling.", "The remaining notes are on the crystal's structure and ground state.", "Without a U, the gap in r²SCAN+rVV10 of a compound with moments on an open d shell can be several times too narrow.", "r²SCAN+rVV10 can choose the wrong magnetic order, or give one to a crystal that really has none."], "caution": "The crystal's structure or ground state is in some doubt; see the notes after the results.", "structure": {"cell": {"a": 7.125, "b": 11.625, "c": 7.58, "beta": 93.67}, "sites": [["Cs", "2a", 0, 0, 0], ["Ag", "2b", 0, 0.6842, 0.5], ["Bi", "2b", 0, 0.3428, 0.5], ["Cl", "4c", 0.1227, 0.5345, 0.7052], ["Cl", "4c", 0.1772, 0.2064, 0.7287], ["Cl", "4c", 0.177, 0.8324, 0.6785]], "relaxed_in": "r²SCAN+rVV10", "starting_structure": "a calculated one from the Alexandria database"}, "values": {"is_altermagnet": false, "largest_spin_moment_within_a_sphere_μB": 0.4}, "ground_state": {"method": "r²SCAN+rVV10", "program": "dft", "energy_above_hull_meV_per_atom": 80, "magnetic_order": "antiferromagnetic", "kind_of_order_is_decided_in_this_method": false}, "notes_on_the_results": {"notes": ["It isn't an altermagnet, since a translation takes one spin's atoms to the other's, which makes the two spins' bands the same at every k-point. None of the orders that were searched is one.", "The remaining notes are on the crystal's structure and ground state.", "The magnetic order is undecided, since the lowest states are too close to rank with confidence.", "The gap depends on the order: in r²SCAN+rVV10 and on the same k-points, another state, with a net moment of 1.0 μB per formula unit, has a gap that is 0.11 eV narrower."]}}